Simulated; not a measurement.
{"formula": "LiNd5S8", "space_group": "I-4", "property": "relaxed structure and formation energy", "method": {"name": "r²SCAN", "program": "our DFT code", "known_error": "On compounds of trivalent lanthanides with 4f in the core in our tests, it missed measured volumes by 1.5% and five formation enthalpies by 0.1 eV per atom on average. Its competing phases and elements may have used any of our builds. Put on one zero, their energies agreed within 0.13 meV per atom in nine of ten, but about one magnetic run in fifty ended in another state."}, "notes": ["A learned potential took the relaxation's first steps, and DFT finished it. No distortion of lower symmetry was looked for, except any that an order of spins or orbitals brings, so the crystal may be unstable against one.", "The hull is built from a list of measured and predicted phases of these elements, in the same method. Most of those were relaxed by a learned potential and then loosely by DFT, which in a few left the potential's cell as it was.", "A label such as Nd1 counts that element's sites, in the structure's order.", "The formation energy is relative to bcc Li, double hcp Nd and orthorhombic S₈.", "Our list of phases has no other structure of this formula, so none was compared.", "Nd is calculated as trivalent, with its 4f electrons held in the core, so their moment and levels are left out. Its PAW file is pslibrary's, regenerated with an added f projector that was set by agreement with VASP.", "Holding 4f in the core leaves false steps in formation energy from one lanthanide to the next. The energy above the hull mostly cancels these steps. A frozen 4f shell overstates the lanthanides' contraction. In our r²SCAN tests against measured cells, insulators' volumes were typically 2% too large with Pr or Nd and 1 to 2% too small with Dy to Tm, against 0.5% too large with Y, La or Lu.", "The gap in r²SCAN is usually too narrow, but the 4f levels that are left out, above all Pr's and Tb's, can really lie inside a wide gap, and make the real one narrower still."], "values": {"formation_energy_eV_per_atom": -2.285, "energy_above_hull_meV_per_atom": 13, "band_gap_eV": 2.21, "gap_is_direct": true, "least_direct_gap_eV": 2.21, "density_g_per_cm3": 5.21, "volume_Å3_per_atom": 22.42, "magnetic_order_without_4f_moments": "none", "dimensions_of_bonding": 3, "is_polar": false, "nearest_neighbours_Å": {"Li–S": 2.82, "Nd–S": 2.84}, "neighbours": {"Li": "8 S (4 at 2.82 and 4 at 3.17 Å)", "Nd1": "8 S (4 at 2.85 and 4 at 3.06 Å)", "Nd2": "8 S at 2.84 to 3.14 Å", "S1": "1 Li at 2.82 Å and 5 Nd at 2.84 to 3.14 Å", "S2": "5 Nd at 2.84 to 3.10 Å and 1 Li at 3.17 Å"}, "shortest_distances_of_other_pairs_Å": {"Li–Nd": 3.96, "Nd–Nd": 3.96}, "lowest_mixture_of_other_formulas": [{"formula": "Nd2S3", "space_group": "Pnma", "share_of_atoms": 0.714, "formation_energy_eV_per_atom": -2.39, "structure_is_from": "the Materials Project"}, {"formula": "LiNdS2", "space_group": "Pnma", "share_of_atoms": 0.286, "formation_energy_eV_per_atom": -2.069, "structure_is_from": "our own calculations"}], "energy_above_that_mixture_meV_per_atom": 13}, "structure": {"cell": {"a": 8.534, "c": 8.621}, "sites": [["Li", "2a", 0, 0, 0], ["Nd", "2c", 0, 0.5, 0.25], ["Nd", "8g", 0.1303, 0.2524, 0.6293], ["S", "8g", 0.0707, 0.3187, 0.9522], ["S", "8g", 0.0751, 0.1811, 0.3126]], "relaxed_in": "r²SCAN", "before_relaxation": {"source": "a calculated one, made by putting other elements into a structure from the Materials Project or the Crystallography Open Database and relaxing it with the learned potential PET-OMat", "space_group": "I-4", "cell": {"a": 8.52, "c": 8.621}, "sites": [["Li", "2a", 0, 0, 0], ["Nd", "2c", 0, 0.5, 0.25], ["Nd", "8g", 0.1296, 0.2525, 0.6285], ["S", "8g", 0.0718, 0.3191, 0.9529], ["S", "8g", 0.0756, 0.1801, 0.3112]]}}, "notes_on_the_results": {"notes": ["Through its 8 S, Li shares faces with 8 Nd, edges with 4 Nd, and corners with 8 Nd. Through its 8 S, Nd1 shares faces with 8 Nd, edges with 4 Li, and corners with 8 Nd. Through its 8 S, Nd2 shares faces with 2 Li and 6 Nd, edges with 4 Nd, and corners with 2 Li and 6 Nd.", "The relaxed crystal is itself among the listed phases, one from Alexandria.", "No moments survive from a start with parallel spins.", "The band gap is direct, at Γ."]}, "run_times": {"relaxation_and_ground_state": ["The learned potential PET-OMat, first guess at the structure, which DFT may not use (14 atoms): 9 s on 4 vCPUs (AMD EPYC).", "Our DFT code, r²SCAN single point (14 atoms, 3×3×3 k-mesh, spin-polarised): 16 s on 4 vCPUs (Intel Xeon 6975P-C).", "Our DFT code, r²SCAN relaxation, 2 runs (14 atoms): 33 s (108 k-points, 2 steps) and 42 s (3×3×3 k-mesh, 6 steps) on 4 vCPUs.", "Our DFT code, r²SCAN single point with band energies, 2 runs (14 atoms, 3×3×3 k-mesh): 5 s (bands at 6 k-points) and 22 s (bands at 44 k-points) on 4 vCPUs.", "Together these used 8.5 vCPU-minutes."]}}